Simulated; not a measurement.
{"formula": "NaCuPO4", "space_group": "P2_12_12_1", "property": "band gap and magnetic moments under pressure", "method": {"name": "r²SCAN, from cells of slightly less and more volume with the shape and atoms relaxed, at 0 K", "program": "dft", "known_error": "In our tests of r²SCAN on nine mostly stiff crystals without moments, the gap's dE/d ln V was on average 1.0 eV from the measured one and its dE/dP 7 meV per GPa, though a soft crystal's error per GPa can be many times that, and those tests say nothing of a magnet's slopes."}, "notes": ["The remaining notes are on the crystal's structure and ground state.", "A real form can lie above another if it is made at high pressure or temperature. DFT can also misrank two forms, as r²SCAN puts rutile above anatase, and hcp Co above bcc.", "r²SCAN can choose the wrong magnetic order, or give one to a crystal that really has none."], "caution": "Some of these results are doubtful; see the notes after them.", "structure": {"cell": {"a": 4.777, "b": 7.174, "c": 9.702}, "sites": [["Na", "4a", 0.0177, 0.2302, 0.1869], ["Cu", "4a", -0.0048, 0.0646, 0.5451], ["P", "4a", 0.0694, 0.9762, 0.8675], ["O", "4a", 0.1684, 0.037, 0.7234], ["O", "4a", 0.202, 0.7809, 0.8949], ["O", "4a", 0.2131, 0.1077, 0.9728], ["O", "4a", 0.2496, 0.5215, 0.1212]], "relaxed_in": "r²SCAN", "starting_structure": "a calculated one from the Materials Project"}, "values": {"gap_slope_with_pressure_meV_per_GPa": -11.5, "gap_slope_with_log_volume_eV": 0.51, "least_direct_gap_slope_with_log_volume_eV": 0.6, "log_moment_slope_with_log_volume": -0.04, "hydrostatic_bulk_modulus_GPa": 44.9}, "ground_state": {"method": "r²SCAN", "program": "dft", "energy_above_hull_meV_per_atom": 6, "band_gap_eV": 1.69, "magnetic_order": "antiferromagnetic"}, "notes_on_the_results": {"notes": ["With 2% less and more volume (steps of 0.02 in ln V), and the shape and atoms relaxed, in the same magnetic order, the pressure changes by +0.95 and −0.85 GPa, which is a bulk modulus of 44.9 GPa. Each 1% of volume changes a by 0.16%, b by 0.70% and c by 0.15%.", "The r²SCAN gap changes by −10 meV when squeezed and by +10 meV when stretched, so dE/d ln V is 0.51 eV and dE/dP is −11.5 meV per GPa.", "The least direct gap changes by −11 meV when squeezed and by +13 meV when stretched, so its dE/d ln V is 0.60 eV and its dE/dP is −13.4 meV per GPa.", "The integral of the spin density's size, which is 0.15 μB per atom, changes by +0.09% when squeezed and by −0.08% when stretched, so d ln m/d ln V is −0.04.", "A slope of under 1 eV in the volume is within the method's error, so even its sign is unsure.", "The remaining notes are on the crystal's structure and ground state.", "The crystal lies 6 meV per atom above another structure of this formula, a measured one (COD 2001497) in space group P2_1/c.", "Without a U, the gap in r²SCAN of a compound with moments on an open d shell can be several times too narrow."]}, "run_times": {"this_property": ["r²SCAN relaxation in a fixed cell, 6 runs (28 atoms, 120 k-points, spin-polarised): from 59 s (4 steps) to 2.4 min (6 steps) on 16 vCPUs, summing to 10 min.", "r²SCAN single point with band energies, 3 runs (28 atoms, 120 k-points, spin-polarised): from 32 s (bands at 33 k-points) to 57 s (bands at 50 k-points) on 16 vCPUs, summing to 2.2 min.", "Together these used 3.3 vCPU-hours."]}}